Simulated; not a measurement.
{"formula": "C2H5KN3O4PS", "space_group": "P-1", "property": "Seebeck coefficient against doping and temperature", "of": {"carriers": "holes"}, "method": {"name": "Boltzmann equation at a constant relaxation time, on r²SCAN's bands with spin–orbit coupling and without rVV10", "program": "The DFT code and BoltzTraP2 26.3.1", "known_error": "In our only tests with gaps over 1 eV in r²SCAN, on three oxides and TiCoSb, whose gaps reach 2.2 eV, it fell short of all 14 measured coefficients, typically by a third. Our checks add no k-points between the lines that a note describes, so a value can occasionally be off by several times what they show, above all where many bands cross near an edge, as in a supercell."}, "notes": ["Each mass is that of one parabolic band with as many holes and the same conductivity or Seebeck coefficient.", "The values without an axis are for grains of all orientations side by side. In so low a symmetry the axes are the conductivity's principal ones, which are found anew at each doping and temperature.", "While one sign of carrier conducts, the coefficient depends on how the relaxation time changes with energy, and not on its length. The second set of values has scattering in proportion to the density of states, which in doped crystals missed measurements by more, nearly always falling short, and sometimes had the wrong sign.", "Doping only moves the Fermi level in the static crystal's bands, which is crude at 10²¹ per cm³. Phonon drag and polarons are left out, and whether the crystal can be so doped or so heated isn't calculated.", "The remaining notes are on the crystal's structure and ground state.", "The gap in r²SCAN+rVV10 is typically 20 to 30% too narrow, by our tests."], "caution": "Some of these results are doubtful; see the notes after them.", "values": {"net_doping_per_cm3": [1e+18, 1e+19, 1e+20, 1e+21], "seebeck_coefficient_microvolt_per_K": {"300 K": [760, 561, 362, 160], "600 K": [793, 595, 396, 193], "900 K": [814, 615, 416, 215]}, "seebeck_coefficient_with_scattering_by_density_of_states_microvolt_per_K": {"300 K": [741, 542, 344, 145], "600 K": [799, 600, 402, 204], "900 K": [833, 634, 436, 238]}, "seebeck_coefficient_by_axis_microvolt_per_K": {"best conducting": {"300 K": [756, 557, 359, 159], "600 K": [795, 596, 398, 196], "900 K": [817, 619, 420, 220]}, "second": {"300 K": [764, 565, 366, 159], "600 K": [782, 583, 384, 178], "900 K": [792, 594, 395, 190]}, "third": {"300 K": [767, 569, 370, 172], "600 K": [815, 616, 418, 218], "900 K": [843, 645, 446, 247]}}, "conductivity_over_relaxation_time_1e18_per_ohm_m_s": {"300 K": [0.00093, 0.0093, 0.092, 0.78], "600 K": [0.00047, 0.0047, 0.046, 0.42], "900 K": [0.00032, 0.0032, 0.032, 0.3]}, "conductivity_over_relaxation_time_by_axis_1e18_per_ohm_m_s": {"best conducting": {"300 K": [0.0016, 0.016, 0.15, 1.3], "600 K": [0.00079, 0.0079, 0.078, 0.7], "900 K": [0.00055, 0.0055, 0.055, 0.51]}, "second": {"300 K": [0.00091, 0.0091, 0.09, 0.77], "600 K": [0.00045, 0.0045, 0.044, 0.39], "900 K": [0.00029, 0.0029, 0.028, 0.25]}, "third": {"300 K": [0.00031, 0.0031, 0.03, 0.26], "600 K": [0.00017, 0.0017, 0.017, 0.16], "900 K": [0.00014, 0.0014, 0.014, 0.13]}}, "fermi_level_below_the_valence_band_top_eV": {"300 K": [-0.19, -0.13, -0.07, -0.01], "600 K": [-0.43, -0.31, -0.19, -0.06], "900 K": [-0.67, -0.49, -0.31, -0.12]}, "conductivity_mass_in_electron_masses": {"300 K": [30, 30, 31, 36], "600 K": [60, 60, 61, 68], "900 K": [87, 87, 88, 95]}, "seebeck_mass_in_electron_masses": {"300 K": [7.9, 7.8, 7.7, 6.7], "600 K": [5.1, 5.1, 5.0, 4.5], "900 K": [4.0, 4.0, 3.9, 3.6]}, "highest_power_factor_over_relaxation_time_1e10_W_per_m_K2_s": {"300 K": 2.1, "600 K": 1.6, "900 K": 1.4}, "doping_at_that_power_factor_per_cm3": {"300 K": 7e+20, "600 K": 9e+20, "900 K": 1e+21}, "seebeck_coefficient_at_that_power_factor_microvolt_per_K": {"300 K": 198, "600 K": 204, "900 K": 215}, "gap_of_these_bands_eV": 4.25}, "structure": {"cell": {"a": 5.978, "b": 6.793, "c": 10.458, "alpha": 87.25, "beta": 78, "gamma": 77.06}, "sites": [["K", "2i", 0.0198, 0.1759, 0.1774], ["C", "2i", 0.2878, 0.498, 0.3558], ["C", "2i", 0.3309, 0.7847, 0.4787], ["P", "2i", 0.4289, 0.2651, 0.769], ["O", "2i", 0.19, 0.355, 0.3599], ["O", "2i", 0.259, 0.8829, 0.5814], ["O", "2i", 0.3878, 0.7945, 0.9157], ["O", "2i", 0.4078, 0.8861, 0.1632], ["N", "2i", 0.2163, 0.6408, 0.4538], ["N", "2i", 0.4698, 0.5202, 0.2588], ["N", "2i", 0.4767, 0.1942, 0.6109], ["H", "2i", 0.067, 0.6329, 0.5226], ["H", "2i", 0.3845, 0.8009, 0.0094], ["H", "2i", 0.3932, 0.0842, 0.5918], ["H", "2i", 0.4568, 0.9093, 0.8811], ["H", "2i", 0.4846, 0.5895, 0.8133], ["S", "2i", 0.0966, 0.3173, 0.8498]], "relaxed_in": "r²SCAN+rVV10", "starting_structure": "a calculated one from the Materials Project"}, "ground_state": {"method": "r²SCAN+rVV10", "program": "dft", "energy_above_hull_meV_per_atom": 83, "magnetic_order": "none"}, "notes_on_the_results": {"notes": ["The holes are so heavy that they may hop rather than move in bands, which the calculation assumes.", "The bands have a gap of 4.25 eV, against a gap of 4.25 eV without spin–orbit coupling.", "Within 0.3 eV of their top, the valence bands have maxima at Γ (one valley), at Γ (one valley, 0.03 eV lower) and at the zone-boundary point k = (0.5, 0, 0.5) (one valley, 0.18 eV lower). Here k is in the reciprocal axes of the conventional cell. Valleys with a barrier of under 15 meV between them count as one. Where two bands cross, the interpolation can make the crossing look like a valley.", "The sums count the calculated bands' states within 1.2 eV of the band edges, with BoltzTraP2's limit on the Fermi function's argument (fd._FD_XMAX) set to 60. For the second set, our script finds the mean squared velocity at each energy in bins of 0.005 meV, on up to eight randomly shifted k-meshes.", "BoltzTraP2 interpolated the bands from 362 k-points that symmetry leaves distinct, and misses further points near the edges by about 1 meV. The crystal's lattice planes lie up to 10.2 Å apart, so each k-point near a band edge was put on a line of 12 across the zone, at right angles to those planes. As a check, the sums were repeated with lines of half as many, and with a Fourier series that is smoother from one line to the next, each time with other random shifts. That changes the given tables of Seebeck coefficients and conductivities by 2% or less, with a coefficient's size taken as at least 86 μV/K and at most 500.", "The highest power factor is sought among the dopings of 10¹⁷ to 10²¹ per cm³ that give the coefficient the carriers' own sign, and leave the Fermi level within 0.5 eV of the gap. At 900 K it is still rising at one of those limits."]}, "run_times": {"this_property": ["r²SCAN single point, 2 runs (34 atoms): 8 s (30 k-points) and 23 s (108 k-points) on 16 vCPUs (AMD EPYC).", "r²SCAN single point with band energies, 2 runs (34 atoms, 30 k-points): 14 s (bands at 52 k-points) and 20 s (bands at 109 k-points) on 16 vCPUs (AMD EPYC).", "r²SCAN+SOC single point with band energies, 2 runs (34 atoms, 30 k-points): 28 s (bands at 55 k-points) and 45 s (bands at 88 k-points) on 16 vCPUs (AMD EPYC).", "r²SCAN+SOC single point with band energies, 2 runs (34 atoms, 30 k-points): 3.0 min (bands at 132 k-points) and 15 min (bands at 133 k-points) on 16 vCPUs (Intel Xeon).", "BoltzTraP2, band interpolation and Boltzmann transport, 3 runs (34 atoms, 8 bands): from 12 s (182 irreducible k-points) to 16 s (362 irreducible k-points) on 4 vCPUs (Intel Xeon), summing to 41 s.", "BoltzTraP2, band interpolation and search for valleys (34 atoms, 8 bands, 103 irreducible k-points): 3 s on 4 vCPUs (Intel Xeon).", "Together these used 5.4 vCPU-hours."]}}